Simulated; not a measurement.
{"formula": "Ca4Mg3Au", "space_group": "P4/mmm", "property": "Mössbauer parameters", "of": {"nucleus": "197Au"}, "method": {"name": "r²SCAN", "program": "dft", "known_error": "Those of linear gold(I) were 11 to 38% too small, and those of square-planar gold(III) up to 1.9 mm/s off, most of all where the measured one is near zero."}, "notes": ["Spin–orbit coupling is left out, which can move the gradients at and beside Au. In our tests it moved some heavy elements' by next to nothing, and Bi's in Bi₂Se₃ by over half.", "The line was fitted to shifts from −1.47 to +2.45 mm/s, so one outside that range may be further off."], "values": {"sites": {"Au": {"isomer_shift_mm_per_s": null, "quadrupole_splitting_mm_per_s": -0.51, "Vzz_1e21_V_per_m2": -4.79, "asymmetry": 0, "Vzz_axis": "along c"}}}, "structure": {"cell": {"a": 3.74, "c": 16.612}, "sites": [["Ca", "2g", 0, 0, 0.1316], ["Ca", "2g", 0, 0, 0.3979], ["Mg", "1c", 0.5, 0.5, 0], ["Mg", "2h", 0.5, 0.5, 0.2624], ["Au", "1d", 0.5, 0.5, 0.5]], "relaxed_in": "r²SCAN", "starting_structure": "a calculated one from the Alexandria database"}, "ground_state": {"method": "r²SCAN", "program": "dft", "energy_above_hull_meV_per_atom": 67, "magnetic_order": "none"}, "notes_on_the_results": {"notes": ["The parameters are for atoms at rest. Velocities are for the γ ray of 77.3 keV. The splitting has the sign of eQVzz, for the ground level's tabulated quadrupole moment Q of +547 mb (Stone, IAEA, INDC(NDS)-0833, 2021).", "At Au the isomer shift comes out as +6.36 mm/s.", "By Löwdin's projections in the DFT code, Au's d orbitals hold 9.70 electrons, and dxy + dx²−y² − (dxz + dyz)/2 − dz² is 0.00, with z along the axis of Vzz. These counts move charge from anions to cations, so they compare only between sites with like neighbours, and to about 0.03 electron. A positive imbalance makes Vzz more positive, but uneven p orbitals, which aren't counted, often outweigh it.", "The isomer shift is against a source in Pt, from the density at the nucleus by a straight line that is fitted to the measured shifts of 12 sites. It misses those by nearly a fifth of their range, so the shift isn't given as a value."]}, "run_times": {"this_property": ["r²SCAN single point with electric field gradients (8 atoms, 1,734 k-points): 51 s on 4 vCPUs (Intel Xeon).", "r²SCAN single point with electric field gradients on a coarser k-mesh as a check (8 atoms, 864 k-points): 39 s on 4 vCPUs (Intel Xeon).", "r²SCAN single point (8 atoms, 507 k-points): 18 s on 4 vCPUs (AMD EPYC).", "Together these used 7.2 vCPU-minutes."]}}